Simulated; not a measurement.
{"formula": "Ba2AgCuS2F2", "space_group": "P-4m2", "property": "phonon spectrum", "method": {"name": "harmonic phonons by finite displacements in r²SCAN", "program": "Our DFT code for the forces and phonopy 4.13 for the interpolation, with our own scripts for the force constants and sums", "known_error": "In our tests of r²SCAN, 11 of 136 crystals with a measured structure had an imaginary mode, and in 7 crystals whose lowest mode was at 20i to 73i cm⁻¹, VASP's lay within 9 cm⁻¹ of it."}, "notes": ["The force constants are from frozen waves at 7 distinct wavevectors, on a superlattice that is at least 11 Å across.", "The LO–TO splitting is from Born charges and ε∞ found by perturbation theory in our DFT code with r²SCAN.", "The optical frequencies at Γ are without the shift of the longitudinal modes.", "The zone's boundary is listed only where a wave doubles the cell.", "The dispersion's lines are in the reciprocal axes of the conventional cell, and run from Γ up to the wave that doubles the primitive cell. A point with * is interpolated, which is least sure for the lowest branches, and can make a real mode imaginary. At ζ = 0 the longitudinal modes have their shift for that direction.", "A negative frequency is an imaginary one.", "The remaining notes are on the crystal's structure and ground state.", "r²SCAN puts Cu's and Ag's filled d levels too high, so such a compound's gap is typically 0.6 to 1.1 eV too narrow, and can close."], "caution": "Some of these results are doubtful; see the notes after them.", "values": {"has_imaginary_modes": true, "most_imaginary_frequency_cm-1": -60, "most_imaginary_at": "Z", "highest_frequency_cm-1": 361, "optical_frequencies_at_gamma_cm-1": [-60, -60, 47, 55, 55, 81, 81, 94, 101, 101, 141, 153, 207, 207, 212, 233, 233, 249, 269, 269, 295], "highest_longitudinal_frequency_at_gamma_cm-1": 361, "frequencies_at_zone_boundary_cm-1": {"Z": [-60, -60, 43, 43, 52, 52, 53, 66, 66, 66, 67, 105, 105, 142, 207, 207, 210, 212, 233, 233, 247, 269, 269, 361], "M": [-36, -27, -27, 62, 62, 64, 93, 93, 95, 96, 135, 136, 160, 188, 188, 198, 214, 214, 220, 221, 255, 280, 303, 303], "A": [-36, -27, -27, 64, 64, 65, 91, 91, 94, 96, 135, 136, 161, 188, 188, 197, 214, 214, 221, 222, 254, 280, 303, 303], "R": [-31, -25, 45, 46, 56, 68, 72, 73, 82, 83, 94, 141, 142, 160, 186, 225, 226, 231, 233, 240, 241, 260, 272, 290], "X": [-26, -23, 44, 45, 54, 68, 71, 74, 86, 88, 94, 137, 138, 163, 189, 218, 225, 227, 238, 240, 241, 259, 272, 292]}, "dispersion_cm-1": {"(ζ, 0, 0)": {"ζ = 0": [-60, -23, 0, 0, 0, 47, 55, 55, 81, 84, 94, 101, 137, 141, 153, 207, 212, 226, 233, 249, 269, 269, 278, 295], "ζ = 1/8*": [-54, -17, 19, 27, 33, 53, 56, 57, 80, 83, 100, 101, 136, 143, 160, 209, 213, 226, 233, 250, 267, 267, 278, 292], "ζ = 1/4*": [-41, 17, 29, 38, 53, 57, 57, 78, 79, 80, 100, 118, 132, 151, 174, 216, 216, 226, 231, 251, 260, 261, 276, 290], "ζ = 3/8*": [-29, -18, 39, 45, 55, 64, 69, 74, 77, 94, 97, 131, 134, 160, 185, 219, 224, 225, 230, 244, 252, 259, 274, 291], "ζ = 1/2": [-26, -23, 44, 45, 54, 68, 71, 74, 86, 88, 94, 137, 138, 163, 189, 218, 225, 227, 238, 240, 241, 259, 272, 292]}, "(ζ, ζ, 0)": {"ζ = 0": [-60, -23, 0, 0, 0, 47, 55, 55, 81, 84, 94, 101, 137, 141, 153, 207, 212, 226, 233, 249, 269, 269, 278, 295], "ζ = 1/8*": [-52, 1, 26, 39, 51, 53, 57, 58, 79, 92, 96, 112, 134, 147, 163, 205, 214, 228, 234, 251, 260, 268, 281, 290], "ζ = 1/4*": [-42, -26, 39, 48, 58, 64, 72, 74, 90, 105, 112, 130, 132, 166, 184, 199, 217, 226, 235, 238, 258, 262, 288, 293], "ζ = 3/8*": [-39, -27, -6, 57, 57, 66, 84, 89, 94, 102, 129, 135, 152, 187, 192, 204, 205, 219, 220, 230, 255, 275, 298, 300], "ζ = 1/2": [-36, -27, -27, 62, 62, 64, 93, 93, 95, 96, 135, 136, 160, 188, 188, 198, 214, 214, 220, 221, 255, 280, 303, 303]}, "(0, 0, ζ)": {"ζ = 0": [-60, -60, 0, 0, 0, 55, 55, 55, 81, 81, 99, 101, 101, 141, 207, 207, 207, 212, 233, 233, 249, 269, 269, 361], "ζ = 1/8*": [-60, -60, 13, 13, 17, 55, 55, 55, 79, 79, 96, 102, 102, 141, 207, 207, 207, 212, 233, 233, 248, 269, 269, 361], "ζ = 1/4*": [-60, -60, 26, 26, 34, 55, 55, 55, 74, 74, 89, 103, 103, 141, 207, 207, 208, 212, 233, 233, 248, 269, 269, 361], "ζ = 3/8*": [-60, -60, 37, 37, 49, 53, 53, 56, 69, 69, 79, 104, 104, 142, 207, 207, 210, 212, 233, 233, 247, 269, 269, 361], "ζ = 11/24*": [-60, -60, 42, 42, 52, 52, 53, 62, 66, 66, 71, 105, 105, 142, 207, 207, 210, 212, 233, 233, 247, 269, 269, 361], "ζ = 1/2": [-60, -60, 43, 43, 52, 52, 53, 66, 66, 66, 67, 105, 105, 142, 207, 207, 210, 212, 233, 233, 247, 269, 269, 361]}}, "density_of_states": {"bin_width_cm-1": 20, "percent_of_modes": [1, 3, 10, 10, 9, 4, 8, 3, 3, 4, 8, 11, 6, 6, 5, 1, 0, 0], "percent_imaginary": 8.2}, "mean_frequency_cm-1": null, "zero_point_energy_meV_per_atom": null, "vibrational_entropy_J_per_K_mol_atoms": null, "isochoric_heat_capacity_J_per_K_mol_atoms": null}, "structure": {"cell": {"a": 4.184, "c": 9.2}, "sites": [["Ag", "1a", 0, 0, 0], ["Ba", "2g", 0, 0.5, 0.3279], ["Cu", "1b", 0.5, 0.5, 0], ["S", "2g", 0, 0.5, 0.8383], ["F", "1c", 0.5, 0.5, 0.5], ["F", "1d", 0, 0, 0.5]], "relaxed_in": "r²SCAN", "starting_structure": "a calculated one from the Open Quantum Materials Database"}, "ground_state": {"method": "r²SCAN", "program": "our DFT code", "energy_above_hull_meV_per_atom": 32, "magnetic_order": "none"}, "notes_on_the_results": {"notes": ["There are imaginary modes at 7 of the 7 wavevectors that were calculated. The lowest calculated mode is 60i cm⁻¹ at Z. It has 41% of its kinetic energy on Cu, 29% on S, 19% on Ag and 10% on Ba, and moves the atoms mostly perpendicular to c. Cu moves furthest. So the crystal would distort at 0 K, unless zero-point motion prevents it. Heat can make such a structure stable, which harmonic phonons can't show.", "The sums over the modes don't count as values, since they need every mode to be real. With every imaginary mode, which is 8.2% of all, taken as a real one of the same size, the sums over the zone give a mean frequency of 147 cm⁻¹, a zero-point energy of 27.3 meV per atom, and at 298 K an entropy of 40.5 and a heat capacity of 23.6 J/(K·mol of atoms)."]}, "run_times": {"this_property": ["Our DFT code, r²SCAN single point, 13 runs (8 atoms, 144 k-points): 8 to 25 s each on 4 vCPUs, summing to 4.0 min.", "Our DFT code, r²SCAN single point, 39 runs: from 10 s (16 atoms, 72 k-points) to 36 s (32 atoms, 36 k-points) on 16 vCPUs (AMD EPYC), summing to 13 min.", "Our DFT code, r²SCAN DFPT permittivity and Born charges with their ground state (8 atoms, 100 k-points, further k-points of its own for the field's response): 20 s on 4 vCPUs (AMD EPYC).", "phonopy, phonon spectrum and thermal properties from given force constants (8 atoms): 2 s on 4 vCPUs (AMD EPYC).", "phonopy, phonon density of states from given force constants (8 atoms): 1 s on 4 vCPUs (AMD EPYC).", "phonopy, phonon dispersion from given force constants (8 atoms): 1 s on 4 vCPUs (AMD EPYC).", "Together these used 3.6 vCPU-hours."]}}